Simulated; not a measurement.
{"formula": "BaPt2SnAs", "space_group": "P2_1/m", "property": "orbital make-up of the electronic states", "method": {"name": "r²SCAN, with Löwdin's projections of the states", "program": "our DFT code", "known_error": "In our tests on 61 crystals, our DFT code and VASP agreed within 0.05 eV on a centre and 1 point on a share nine times in ten, but another choice of orbitals often changes a share by 10 to 60% of itself, and typically moves a centre by 0.1 eV, or by 0.3 for an early metal's d and 0.7 for a metal's p."}, "notes": ["Our DFT code projects the states on free atoms' orbitals, made orthogonal by Löwdin's method, and our own script averages over energy, so counts and shares are approximate.", "A shell's centre is the mean energy of the middle 80% of its filled states, over all its element's atoms, and its marks are the means around their 10% and 90% points. Its count includes its share of the bonds, so a formally empty shell has one too.", "Energies are from the Fermi level, and states are counted down to −12 eV, or −17 for Ba 5p, Sn 5s, Sn 5p, As 4s and As 4p. A shell may have gaps between its marks, so its centre is a mean and needn't be a level. Weight in a distant band can pull a mark far out, and the centre too.", "Densities of states are of both spins, and are converged to about 5%, except beside narrow peaks and in dips. Those at the Fermi level are averaged over about 0.1 eV, so beside a steep edge they take in its tail.", "The rest of the states lies in shells that aren't named, such as most elements' outer s, or in no orbital, as between the atoms. Most metals' empty p shells aren't projected on, so their neighbours' counts and shares take in part of that weight.", "The empty d shell of Ba is projected on for the shares, and not for the counts.", "The d shell of Ba is wide enough to take in part of the neighbours' states, so its weight at the Fermi level can be too high.", "These states are calculated without spin–orbit coupling, which would split Ba 5p, Pt 5d and Sn 5p."], "values": {"filled_shells": {"Ba 5p": {"electrons_per_atom": 6.0, "centre_eV": -13.41, "lower_mark_eV": -13.8, "upper_mark_eV": -11.9}, "Pt 5d": {"electrons_per_atom": 9.1, "centre_eV": -3.41, "lower_mark_eV": -5.1, "upper_mark_eV": -1.8}, "Sn 5s": {"electrons_per_atom": 1.6, "centre_eV": -7.63, "lower_mark_eV": -9.2, "upper_mark_eV": -1.9}, "Sn 5p": {"electrons_per_atom": 2.9, "centre_eV": -3.2, "lower_mark_eV": -6.0, "upper_mark_eV": -0.5}, "As 4s": {"electrons_per_atom": 1.8, "centre_eV": -11.26, "lower_mark_eV": -13.4, "upper_mark_eV": -5.1}, "As 4p": {"electrons_per_atom": 3.7, "centre_eV": -3.72, "lower_mark_eV": -6.7, "upper_mark_eV": -0.8}}, "states_at_the_fermi_level_per_eV_per_atom": 0.39, "mean_states_per_eV_per_atom_in_ranges_from_the_fermi_level": {"−1.5 to 0 eV": 0.52, "−0.3 to 0 eV": 0.35, "0 to 0.3 eV": 0.48, "0 to 1.5 eV": 0.41}, "shares_at_the_fermi_level_percent": {"Pt 5d": 28, "Sn 5p": 27, "Ba 5d": 16, "As 4p": 15, "As 4s": 3, "Sn 5s": 2, "the rest": 8}, "states_at_the_fermi_level_per_eV_per_atom_of_its_element": {"Ba 5d": 0.32, "Pt 5d": 0.27, "Sn 5s": 0.045, "Sn 5p": 0.54, "As 4s": 0.053, "As 4p": 0.3}}, "structure": {"cell": {"a": 4.784, "b": 4.702, "c": 10.171, "beta": 92.2}, "sites": [["Ba", "2e", 0.2367, 0.25, 0.2645], ["Pt", "2e", 0.2591, 0.25, 0.6007], ["Pt", "2e", 0.8105, 0.25, 0.0035], ["Sn", "2e", 0.2979, 0.25, 0.8794], ["As", "2e", 0.7518, 0.25, 0.4998]], "relaxed_in": "r²SCAN", "starting_structure": "a calculated one from the Open Quantum Materials Database"}, "ground_state": {"method": "r²SCAN", "program": "our DFT code", "energy_above_hull_meV_per_atom": 53, "magnetic_order": "none"}, "notes_on_the_results": {"notes": ["Within 1.5 eV of the Fermi level the density of states, per eV and atom and averaged over about 0.1 eV, is highest (0.81) at −1.40 eV. Within 1.5 eV of the Fermi level it is lowest (0.31) at +1.10 eV."]}, "run_times": {"this_property": ["Our DFT code, r²SCAN single point with density of states, 2 runs (10 atoms, 256 k-points, 1,372-point k-mesh for the density of states): 54 to 71 s each on 16 vCPUs (AMD EPYC).", "Of these, the runs added for the analysis of the shells (methods run: r²SCAN) used 19 vCPU-minutes.", "Of these, the runs added for the analysis of the Fermi level (methods run: r²SCAN) used 14 vCPU-minutes.", "A calculation may also rest on runs that weren't added for it."]}}